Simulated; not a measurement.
{"material": "amorphous Si₀.₈Hf₀.₂O₁.₄₅N₀.₃₆ on GaN", "family": "amorphous insulators on GaN and silicon carbide", "design": {"channel": "GaN", "host": "Si", "guest": "Hf", "share": 0.2, "nitrogen": 0.2}, "what": "one cell of amorphous Si₀.₈Hf₀.₂O₁.₄₅N₀.₃₆", "formula": "Hf8N14O59Si32", "method": "Quenched from the melt with the learned potential PET-MAD, which also gave the vibrations, and relaxed with its cell in r²SCAN (our DFT code). The gap with vibrations is from one snapshot, so its difference from the gap at rest is noisy. A gap is at Γ. It passes over one filled level for every 20 anions, and up to as many empty ones that are spread over fewer than ten atoms. The optical permittivity is from r²SCAN in VASP.", "check_against_measurements": {"summary": "Barriers for holes were compared with 18 photoemission values from three groups, mostly of simple oxides on GaN. A change of insulator within one group's values was 0.63 eV off, against 1.03 eV for predicting no change, but among the metal oxides alone it was hardly better than predicting no change. Barriers for electrons failed the same check (1.6 eV off, no better than no change), and oxynitrides, the interface's own dipole and the other properties are unchecked.", "properties": {"barrier for holes": {"bar": "missed, with an error in a change of 0.63 eV, where 0.5 was allowed and predicting no change gives 1.03", "least_change_taken_as_resolved": "0.65 eV"}}, "failed": {"barrier for electrons": "an error in a change of 1.63 eV, against a bar of 0.50 and 1.60 for predicting no change"}}, "known_limit": "Against 12 measured cases on GaN and SiC, ten of this method's conduction edges were within about 0.8 eV, as often high as low. MgO's was about 3 eV too low, and that of an oxide of Al and Ti 1.5 eV too high. So a change in the barrier for electrons between insulators was no better than predicting none.", "caveats": ["By our own rule, a cell is partly crystallised if its cations' strongest Bragg peak is over half a perfect crystal's. Glassy ones have 0.15 to 0.4 of it, and some lie between.", "The hybrid's gaps of these glasses can miss those of real films by about 2 eV either way. Silica's is 9.9 eV against a measured 8.9 (Afanas'ev and Stesmans, 2000), and MgO's barriers on GaN are 2.3 eV for holes and 0.1 for electrons, against a measured 1.2 and 2.8 (Supardan and colleagues, 2019)."], "quench_ps": 14.1, "partly_crystallised": false, "density_g_cm3": 3.523, "optical_permittivity_zz": 2.708, "gap_ev": {"r2scan": 4.853, "hse06": 5.757, "dielectric_dependent_pbe0": 7.633, "dielectric_dependent_pbe0_with_vibrations": 6.91}, "cations": {"Hf": {"anions_around": 5.5, "median_bond_angstrom": 2.126}, "Si": {"anions_around": 4.0, "median_bond_angstrom": 1.639}}, "largest_force_left_ev_angstrom": 0.048, "structure_from_learned_potential": {"lattice_angstrom": [[11.788, 0.0, 0.0], [0.0, 11.788, 0.0], [0.0, 0.0, 11.788]], "sites_fractional": [["Si", 0.4824, 0.4702, 0.4582], ["Si", 0.1423, 0.8016, 0.992], ["Si", 0.4278, 0.3303, 0.7606], ["Hf", 0.1754, 0.2468, 0.4729], ["Si", 0.0919, 0.8276, 0.4463], ["O", 0.6658, 0.0681, 0.249], ["O", 0.8608, 0.9811, 0.1736], ["N", 0.6957, 0.0651, 0.637], ["Si", 0.3703, 0.7562, 0.8548], ["O", 0.4344, 0.7852, 0.5973], ["O", 0.8504, 0.1966, 0.1725], ["O", 0.5318, 0.4103, 0.1248], ["Si", 0.8969, 0.4751, 0.1553], ["O", 0.4356, 0.1544, 0.1728], ["O", 0.8291, 0.9526, 0.7828], ["O", 0.8324, 0.2344, 0.4024], ["O", 0.6386, 0.5821, 0.9768], ["O", 0.8565, 0.5579, 0.9136], ["O", 0.483, 0.339, 0.4934], ["Hf", 0.3123, 0.6601, 0.1395], ["O", 0.4334, 0.5582, 0.5479], ["Si", 0.1883, 0.6355, 0.39], ["Hf", 0.4393, 0.2889, 0.0651], ["Si", 0.8959, 0.0913, 0.0988], ["O", 0.245, 0.0531, 0.7365], ["O", 0.2862, 0.1502, 0.5449], ["Si", 0.5805, 0.0483, 0.5488], ["N", 0.1772, 0.725, 0.5045], ["O", 0.708, 0.5335, 0.6692], ["Si", 0.6734, 0.4088, 0.717], ["O", 0.3417, 0.8598, 0.1828], ["Si", 0.9365, 0.6468, 0.3407], ["Si", 0.9148, 0.1337, 0.4535], ["O", 0.1554, 0.7833, 0.1337], ["O", 0.1465, 0.2465, 0.7789], ["N", 0.0202, 0.4682, 0.076], ["N", 0.9553, 0.7836, 0.3938], ["Si", 0.1649, 0.4585, 0.092], ["O", 0.2538, 0.3143, 0.3436], ["Si", 0.7423, 0.4932, 0.9532], ["O", 0.4239, 0.4762, 0.3343], ["Si", 0.1535, 0.1169, 0.8182], ["O", 0.0246, 0.0669, 0.8186], ["Si", 0.7819, 0.1817, 0.6593], ["Si", 0.3488, 0.1009, 0.6564], ["N", 0.8541, 0.0113, 0.4034], ["O", 0.197, 0.0129, 0.1619], ["O", 0.7278, 0.8583, 0.3078], ["N", 0.6073, 0.2168, 0.0704], ["Si", 0.5217, 0.6457, 0.0058], ["Si", 0.4819, 0.8827, 0.6817], ["O", 0.2789, 0.783, 0.9609], ["O", 0.8629, 0.5829, 0.439], ["O", 0.8505, 0.068, 0.9726], ["O", 0.534, 0.4005, 0.7162], ["O", 0.4146, 0.2015, 0.7253], ["Si", 0.2124, 0.8881, 0.2161], ["O", 0.281, 0.6892, 0.3042], ["O", 0.6194, 0.8655, 0.7089], ["O", 0.2451, 0.37, 0.02], ["O", 0.6096, 0.932, 0.4838], ["O", 0.9137, 0.3872, 0.2619], ["O", 0.6226, 0.4837, 0.4442], ["N", 0.3186, 0.6454, 0.7787], ["O", 0.1002, 0.93, 0.9819], ["O", 0.3078, 0.3971, 0.7261], ["O", 0.6315, 0.7191, 0.4517], ["O", 0.5345, 0.9653, 0.1129], ["Si", 0.136, 0.0471, 0.0448], ["Si", 0.7738, 0.9857, 0.2808], ["Si", 0.8985, 0.8913, 0.477], ["N", 0.6862, 0.3219, 0.2767], ["O", 0.5083, 0.8524, 0.3094], ["N", 0.1229, 0.474, 0.8104], ["O", 0.8995, 0.1516, 0.5881], ["O", 0.4214, 0.3487, 0.8972], ["O", 0.0435, 0.161, 0.4179], ["Hf", 0.6424, 0.2968, 0.4511], ["Si", 0.4811, 0.8528, 0.1751], ["Si", 0.6164, 0.8372, 0.3882], ["Si", 0.7389, 0.9325, 0.6796], ["O", 0.0284, 0.1194, 0.084], ["N", 0.4593, 0.0135, 0.6236], ["O", 0.0529, 0.7265, 0.9263], ["O", 0.7088, 0.4044, 0.8511], ["N", 0.2453, 0.4987, 0.2014], ["N", 0.4893, 0.7185, 0.1249], ["O", 0.1308, 0.3565, 0.591], ["O", 0.4979, 0.7304, 0.8997], ["O", 0.0679, 0.6075, 0.3303], ["O", 0.2353, 0.5138, 0.435], ["Si", 0.8235, 0.285, 0.2732], ["Hf", 0.2931, 0.4961, 0.8852], ["Hf", 0.3232, 0.6665, 0.6064], ["Si", 0.6546, 0.3434, 0.1375], ["N", 0.7182, 0.3053, 0.6226], ["O", 0.1926, 0.5776, 0.01], ["O", 0.5761, 0.1466, 0.4577], ["O", 0.8837, 0.6023, 0.2179], ["N", 0.7704, 0.4276, 0.0827], ["O", 0.1613, 0.8902, 0.3416], ["Si", 0.5648, 0.1002, 0.153], ["Hf", 0.0224, 0.5608, 0.9215], ["O", 0.4061, 0.5641, 0.0064], ["O", 0.2056, 0.1148, 0.948], ["Hf", 0.7195, 0.5984, 0.5167], ["Si", 0.1632, 0.37, 0.7231], ["Si", 0.8875, 0.0648, 0.8407], ["Si", 0.2897, 0.4447, 0.3237], ["O", 0.0281, 0.922, 0.5276], ["O", 0.8294, 0.178, 0.7882], ["O", 0.8108, 0.8589, 0.581], ["O", 0.3951, 0.8751, 0.7891]]}, "structure_after_r2scan": {"lattice_angstrom": [[11.496, -0.185, 0.093], [-0.185, 12.12, -0.156], [0.093, -0.156, 11.733]], "sites_fractional": [["Si", 0.4899, 0.4724, 0.46], ["Si", 0.1443, 0.7992, 0.9893], ["Si", 0.4288, 0.3226, 0.7615], ["Hf", 0.184, 0.2466, 0.4697], ["Si", 0.0954, 0.8337, 0.4473], ["O", 0.6642, 0.07, 0.2533], ["O", 0.8594, 0.987, 0.172], ["N", 0.6943, 0.0665, 0.6355], ["Si", 0.3726, 0.7466, 0.8498], ["O", 0.428, 0.7818, 0.5931], ["O", 0.8596, 0.2013, 0.173], ["O", 0.5217, 0.3965, 0.1272], ["Si", 0.8913, 0.4768, 0.1624], ["O", 0.4292, 0.1426, 0.172], ["O", 0.8218, 0.9591, 0.7839], ["O", 0.832, 0.2325, 0.4019], ["O", 0.6418, 0.58, 0.9775], ["O", 0.8578, 0.5518, 0.9158], ["O", 0.4775, 0.3435, 0.4883], ["Hf", 0.3121, 0.6658, 0.1335], ["O", 0.449, 0.5596, 0.5552], ["Si", 0.188, 0.6471, 0.3881], ["Hf", 0.4313, 0.2741, 0.0654], ["Si", 0.8954, 0.0942, 0.0989], ["O", 0.2399, 0.0523, 0.7328], ["O", 0.288, 0.1475, 0.5401], ["Si", 0.5772, 0.0466, 0.5474], ["N", 0.1765, 0.7341, 0.504], ["O", 0.7146, 0.5283, 0.6728], ["Si", 0.6768, 0.4065, 0.7184], ["O", 0.3434, 0.86, 0.1727], ["Si", 0.9324, 0.6531, 0.3451], ["Si", 0.9161, 0.137, 0.4508], ["O", 0.149, 0.7867, 0.1317], ["O", 0.1468, 0.2425, 0.7815], ["N", 0.0164, 0.4702, 0.0808], ["N", 0.9555, 0.7895, 0.392], ["Si", 0.1638, 0.4606, 0.0975], ["O", 0.2557, 0.3332, 0.3481], ["Si", 0.7405, 0.4881, 0.9572], ["O", 0.4326, 0.488, 0.3371], ["Si", 0.1536, 0.1175, 0.82], ["O", 0.0215, 0.0676, 0.8264], ["Si", 0.7824, 0.183, 0.6596], ["Si", 0.3464, 0.0979, 0.6513], ["N", 0.8554, 0.014, 0.4027], ["O", 0.1989, 0.0092, 0.159], ["O", 0.7271, 0.8614, 0.3031], ["N", 0.6056, 0.2116, 0.0734], ["Si", 0.5265, 0.6476, 0.9996], ["Si", 0.4732, 0.8809, 0.678], ["O", 0.2834, 0.771, 0.9628], ["O", 0.8598, 0.5961, 0.4502], ["O", 0.8402, 0.0757, 0.9753], ["O", 0.5338, 0.3986, 0.7168], ["O", 0.4181, 0.1979, 0.7189], ["Si", 0.2134, 0.8892, 0.2127], ["O", 0.281, 0.6991, 0.2982], ["O", 0.6133, 0.8697, 0.7043], ["O", 0.243, 0.3712, 0.0255], ["O", 0.6078, 0.9347, 0.4781], ["O", 0.9083, 0.3931, 0.2684], ["O", 0.6339, 0.4813, 0.4486], ["N", 0.3169, 0.637, 0.7738], ["O", 0.1143, 0.9255, 0.9712], ["O", 0.3096, 0.389, 0.7285], ["O", 0.6317, 0.7217, 0.4494], ["O", 0.5414, 0.9635, 0.1121], ["Si", 0.1426, 0.0411, 0.0404], ["Si", 0.7713, 0.988, 0.2815], ["Si", 0.8995, 0.8977, 0.4734], ["N", 0.682, 0.3153, 0.279], ["O", 0.5045, 0.8476, 0.3075], ["N", 0.1222, 0.4648, 0.814], ["O", 0.9034, 0.1563, 0.5866], ["O", 0.421, 0.3366, 0.8992], ["O", 0.0478, 0.1655, 0.4104], ["Hf", 0.6388, 0.2943, 0.4545], ["Si", 0.4858, 0.8529, 0.1716], ["Si", 0.6144, 0.8352, 0.3865], ["Si", 0.7351, 0.9386, 0.6769], ["O", 0.0327, 0.1106, 0.0785], ["N", 0.4519, 0.0069, 0.6216], ["O", 0.0543, 0.7203, 0.925], ["O", 0.7063, 0.3999, 0.8541], ["N", 0.2465, 0.5078, 0.2051], ["N", 0.4936, 0.7225, 0.118], ["O", 0.133, 0.3482, 0.5917], ["O", 0.5042, 0.7238, 0.8905], ["O", 0.0645, 0.6108, 0.3334], ["O", 0.2432, 0.5353, 0.44], ["Si", 0.8233, 0.2851, 0.2752], ["Hf", 0.2971, 0.489, 0.8864], ["Hf", 0.3208, 0.6575, 0.6005], ["Si", 0.6496, 0.3377, 0.1406], ["N", 0.72, 0.3025, 0.6249], ["O", 0.1943, 0.5727, 0.0109], ["O", 0.5675, 0.1481, 0.466], ["O", 0.8754, 0.6017, 0.2252], ["N", 0.7641, 0.4269, 0.0869], ["O", 0.1681, 0.8939, 0.3416], ["Si", 0.5637, 0.0971, 0.1541], ["Hf", 0.0253, 0.557, 0.9246], ["O", 0.4098, 0.5641, 0.0021], ["O", 0.2141, 0.1149, 0.9473], ["Hf", 0.7132, 0.6065, 0.5273], ["Si", 0.1617, 0.3622, 0.7257], ["Si", 0.8806, 0.07, 0.8434], ["Si", 0.2941, 0.4601, 0.3262], ["O", 0.0313, 0.9292, 0.526], ["O", 0.8289, 0.1794, 0.7893], ["O", 0.809, 0.8666, 0.5786], ["O", 0.3898, 0.8662, 0.7905]]}, "run_times": ["r²SCAN and HSE06 on the channel's crystal in our DFT code (4 atoms): 11 s on 16 vCPUs (Intel Xeon).", "melt, quench and vibrations of the glass with PET-MAD, 6 runs (113 atoms): 1,126 to 2,571 s each on 4 vCPUs (AMD EPYC, Intel Xeon).", "r²SCAN relaxation of the glass in our DFT code, 6 runs (113 atoms): 165 to 603 s each on 16 vCPUs (AMD EPYC, Intel Xeon).", "levels of the glass in our DFT code, once with HSE06 and twice with dielectric-dependent PBE0, 6 runs (113 atoms): 257 to 1,004 s each on 16 vCPUs (AMD EPYC, Intel Xeon).", "melt and quench of the insulator on the channel with PET-MAD, 10 runs (303 atoms): 689 to 1,974 s each on 16 vCPUs (AMD EPYC, Intel Xeon).", "r²SCAN relaxation of the stack in our DFT code, 10 runs (393 atoms): 379 to 1,707 s each on 16 vCPUs (AMD EPYC, Intel Xeon)."]}